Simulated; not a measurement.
{"formula": "MnPdPtZn", "space_group": "I-4m2", "property": "orbital make-up of the electronic states", "method": {"name": "r²SCAN, with Löwdin's projections of the states", "program": "our DFT code", "known_error": "In our tests on 61 crystals, our DFT code and VASP agreed within 0.05 eV on a centre and 1 point on a share nine times in ten, but another choice of orbitals often changes a share by 10 to 60% of itself, and typically moves a centre by 0.1 eV, or by 0.3 for an early metal's d and 0.7 for a metal's p."}, "notes": ["Our DFT code projects the states on free atoms' orbitals, made orthogonal by Löwdin's method, and our own script averages over energy, so counts and shares are approximate.", "A shell's centre is the mean energy of the middle 80% of its filled states, over all its element's atoms, and its marks are the means around their 10% and 90% points. Its count includes its share of the bonds, so a formally empty shell has one too.", "In our tests against measurement (in arXiv:1505.05245 and arXiv:2007.11150), r²SCAN put the d states of Zn and Cd 1.6 to 3.2 eV too high.", "Energies are from the Fermi level, and states are counted down to −12 eV, or −17 for Zn 3d. A shell may have gaps between its marks, so its centre is a mean and needn't be a level. Weight in a distant band can pull a mark far out, and the centre too.", "Densities of states are of both spins, and are converged to about 5%, except beside narrow peaks and in dips. Those at the Fermi level are averaged over about 0.1 eV, so beside a steep edge they take in its tail.", "These states are calculated without spin–orbit coupling, which would split Pt 5d.", "The remaining notes are on the crystal's structure and ground state.", "r²SCAN can give a metal moments that are too large, or that the real one lacks, and can choose the wrong order."], "caution": "Some of these results are doubtful; see the notes after them.", "values": {"filled_shells": {"Mn 3d": {"electrons_per_atom": 5.5, "centre_eV": -3.46, "lower_mark_eV": -5.3, "upper_mark_eV": -1.6}, "Pd 4d": {"electrons_per_atom": 9.5, "centre_eV": -3.54, "lower_mark_eV": -5.6, "upper_mark_eV": -1.8}, "Pt 5d": {"electrons_per_atom": 9.2, "centre_eV": -3.71, "lower_mark_eV": -5.8, "upper_mark_eV": -1.8}, "Zn 3d": {"electrons_per_atom": 10.0, "centre_eV": -7.59, "lower_mark_eV": -7.8, "upper_mark_eV": -6.7}}, "states_at_the_fermi_level_per_eV_per_atom": 0.16, "mean_states_per_eV_per_atom_in_ranges_from_the_fermi_level": {"−1.5 to 0 eV": 0.36, "−0.3 to 0 eV": 0.13, "0 to 0.3 eV": 0.22, "0 to 1.5 eV": 0.51}, "shares_at_the_fermi_level_percent": {"Mn 3d": 16, "Pt 5d": 10, "Pd 4d": 10, "Zn 3d": 1, "the rest": 62}, "states_at_the_fermi_level_per_eV_per_atom_of_its_element": {"Mn 3d": 0.1, "Pd 4d": 0.063, "Pt 5d": 0.065, "Zn 3d": 0.004}}, "structure": {"cell": {"a": 4.066, "c": 6.959}, "sites": [["Mn", "2a", 0, 0, 0], ["Pd", "2c", 0, 0.5, 0.25], ["Pt", "2d", 0, 0.5, 0.75], ["Zn", "2b", 0, 0, 0.5]], "relaxed_in": "r²SCAN", "starting_structure": "a calculated one from the Open Quantum Materials Database"}, "ground_state": {"method": "r²SCAN", "program": "our DFT code", "energy_above_hull_meV_per_atom": 30, "magnetic_order": "antiferromagnetic"}, "notes_on_the_results": {"notes": ["Within 1.5 eV of the Fermi level the density of states, per eV and atom and averaged over about 0.1 eV, is highest (1.04) at the lower end of that range. Within 1.5 eV of the Fermi level it is lowest (0.12) at −0.30 eV.", "The rest of the states lies in shells that aren't named, such as most elements' outer s, or in no orbital, as between the atoms. At the Fermi level it is so large that the named shells are a poor description. Most metals' empty p shells aren't projected on, so their neighbours' counts and shares take in part of that weight."]}, "run_times": {"this_property": ["Our DFT code, r²SCAN single point with density of states (8 atoms, 405 k-points, 2,560-point k-mesh for the density of states, spin-polarised): 29 s on 16 vCPUs (AMD EPYC)."]}}